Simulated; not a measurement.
{"material": "amorphous Si₆₇Al₂₁Zr₁₂ oxynitride with 64% N", "family": "silicate glasses and oxynitrides", "design": {"base": "Si", "second": "Zr", "second_percent": 12, "third": "Al", "third_percent": 21, "fourth": null, "fourth_percent": 0, "nitrogen": 64}, "nominal_atomic_percent": {"Al": 8.62, "N": 37.72, "O": 21.22, "Si": 27.51, "Zr": 4.93}, "method": "The learned potential PET-MAD-S 1.6 cooled 6 melts of about 101 atoms (starting temperature 3800 to 3900 K) at 83 to 86 K/ps, with its pressure corrected to DFT's, to 45% of their starting temperature, and then to 300 K in a few ps. r²SCAN+rVV10 then relaxed each glass's atoms and volume at 0 K. Springs kept the hot anions from pairing. So fast a quench leaves more disorder than a real glass has, and the composition may really crystallise or unmix. VASP then calculated the cells in r²SCAN+rVV10 at one k-point, without spin. A cell counts as relaxed if no force is over 0.15 eV/Å. A learned potential proposes how the ions follow a strain or a field, and directions in which it slides are pinned. That can leave one cell's modulus a fifth too high. The moduli are Voigt's averages, an upper bound. Neighbours are counted within 1.32 times the cation's usual distance to its three nearest anions, and their means are over the cations. The mean bond length averages each kind of bond's median. The formation energy is from the elements' crystals and molecules, whose runs had their own cutoff and k-meshes, with no correction. The electrons' responses are plain r²SCAN's. The spectrum is of independent electrons on a finer mesh, with the empty bands raised by HSE06's shift. Tauc's line is fitted where α is 30,000 to 200,000 per cm, and no gap is given where it ends well below the cells' lowest transitions. The index is at 633 nm, from ε∞ in a finite field, with that spectrum's dispersion.", "check_against_measurements": {"summary": "Against measurements on dense films and bulk glasses of oxides and oxynitrides, this method's mean error, and its root-mean-square error in a change, were: density 1% low and 5% (45 cases); Young's modulus 18% low and 21% (29 cases); index 1% high and 3% (34 cases); dielectric constant κ 3% low and 37% (76 cases); Tauc gap 13% low and 23% (31 cases, and 1 with no value). Over amorphous materials of all sorts, they were 1% high and 2% for 50 bond lengths, and 1% high and 13% for 53 coordination numbers. No formation energy or thermal conductivity was compared.", "properties": {"density": {"bar": "met", "least_change_taken_as_resolved": "12%"}, "Young's modulus": {"bar": "missed, with an error in a change of 21% (23% among films), against a bar of 11% and 64% for predicting no change", "least_change_taken_as_resolved": "26%"}, "refractive index": {"bar": "missed, with an error in a change of 4.1% among films, against a bar of 3.5% and 19% for predicting no change", "least_change_taken_as_resolved": "7%"}, "dielectric constant κ": {"bar": "missed, with an error in a change of 37% (45% among films), against a bar of 15% and 90% for predicting no change", "least_change_taken_as_resolved": "45%"}, "Tauc gap": {"bar": "missed, with an error in a change of 23%, against a bar of 9% and 39% for predicting no change", "least_change_taken_as_resolved": "26%"}, "mean bond length": {"bar": "missed, with an error in a change of 2.7% among films, against a bar of 2% and 22% for predicting no change", "least_change_taken_as_resolved": "4%"}, "mean coordination number": {"bar": "missed, with an error in a change of 13% (15% among films), against a bar of 10% and 69% for predicting no change", "least_change_taken_as_resolved": "17%"}}}, "density_g_per_cm3": {"mean": 3.304, "standard_error": 0.027, "cells": 6}, "youngs_modulus_gpa": {"mean": 180.61, "standard_error": 7.424, "cells": 6}, "refractive_index": {"mean": 1.996, "standard_error": 0.008, "cells": 4}, "static_dielectric_constant": {"mean": 9.569, "standard_error": 0.192, "cells": 4}, "tauc_gap_ev": {"mean": 3.789, "standard_error": 0.135, "cells": 4}, "mean_coordination": {"mean": 4.254, "standard_error": 0.024, "cells": 6}, "mean_bond_length_angstrom": {"mean": 1.816, "standard_error": 0.004, "cells": 6}, "formation_energy_ev_per_atom": {"mean": -1.814, "standard_error": 0.01, "cells": 6}, "reuss_lower_bound_on_youngs_modulus_gpa": 173.457, "neighbours": {"Al": {"N": {"number": 2.981, "median_distance_angstrom": 1.892}, "O": {"number": 1.25, "median_distance_angstrom": 1.808}}, "N": {"Al": {"number": 0.68, "median_distance_angstrom": 1.892}, "Si": {"number": 2.092, "median_distance_angstrom": 1.728}, "Zr": {"number": 0.504, "median_distance_angstrom": 2.214}}, "O": {"Al": {"number": 0.508, "median_distance_angstrom": 1.808}, "Si": {"number": 1.461, "median_distance_angstrom": 1.652}, "Zr": {"number": 0.438, "median_distance_angstrom": 2.093}}, "Si": {"N": {"number": 2.873, "median_distance_angstrom": 1.728}, "O": {"number": 1.127, "median_distance_angstrom": 1.652}}, "Zr": {"N": {"number": 3.833, "median_distance_angstrom": 2.214}, "O": {"number": 1.867, "median_distance_angstrom": 2.093}}}, "spectrum": {"note": "Near and below the gap it includes the defect states that so fast a quench leaves.", "photon_energy_ev": [2.8, 3.3, 3.8, 4.3, 4.8, 5.3, 5.8, 6.3, 6.8], "epsilon_2": [0.0, 0.01, 0.036, 0.136, 0.528, 0.949, 1.354, 1.719, 2.174]}, "notes_on_the_results": {"remarks": ["HSE06's highest filled and lowest empty levels at Γ, which may be a defect's, lie 3.00, 3.80, 3.62, 4.00 eV apart in the cells. It puts the six levels on each side of the gap 0.96 eV further apart, on average, than r²SCAN does.", "Tauc's line is fitted to the cells' mean r²SCAN spectrum of independent electrons, raised by that much, where α is 30,000 to 200,000 cm⁻¹. α first reaches 10,000 cm⁻¹ at 4.25 eV and 100,000 cm⁻¹ at 5.25 eV.", "The cells' own indices are 2.016, 1.983, 1.997, 1.986, and those cells' mean density is 3.327 g/cm³."]}, "run_times": ["melt and quench on the learned potential PET-MAD-S 1.6 (with VASP's single points, to correct its pressure), 6 runs (100 to 102 atoms): 4,531 to 6,334 s each on 4 vCPUs (AMD EPYC, Intel Xeon).", "r²SCAN+rVV10 relaxation in VASP, 6 runs (100 to 102 atoms): 174 to 436 s each on 16 vCPUs (AMD EPYC, Intel Xeon).", "r²SCAN response to a field in VASP, 4 runs (100 to 102 atoms): 1,120 to 1,624 s each on 16 vCPUs (AMD EPYC).", "r²SCAN+rVV10 force constants in VASP, 4 runs (100 to 102 atoms): 432 to 769 s each on 16 vCPUs (AMD EPYC, Intel Xeon).", "r²SCAN+rVV10 elastic constants in VASP, 6 runs (100 to 102 atoms): 630 to 1,238 s each on 16 vCPUs (AMD EPYC).", "HSE06 levels in VASP, 4 runs (100 to 102 atoms): 115 to 251 s each on 16 vCPUs (AMD EPYC, Intel Xeon).", "r²SCAN optical spectrum in VASP, 4 runs (100 to 102 atoms): 412 to 725 s each on 16 vCPUs (AMD EPYC, Intel Xeon)."]}